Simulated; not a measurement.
{"formula": "Cs2VI2Br4", "space_group": "I4/mmm", "property": "relaxed structure and formation energy", "method": {"name": "r²SCAN+U+rVV10 (U = 1 eV on V)", "program": "dft", "known_error": "On oxides and halides with a U in our tests, it missed measured formation enthalpies by 0.03 eV per atom and volumes by 2% on average. Its competing phases and elements may have used any of our builds. Put on one zero, their energies agreed within 0.13 meV per atom in nine of ten, but about one magnetic run in fifty ended in another state."}, "notes": ["A learned potential took the relaxation's first steps, and DFT finished it. No distortion of lower symmetry was looked for, except any that an order of spins or orbitals brings, so the crystal may be unstable against one.", "The values with spin–orbit coupling rest on a further run, with no atom moved and the spins started along c. All the others leave it out.", "The hull is built from a list of measured and predicted phases of these elements, in the same method. Most of those were relaxed by a learned potential and then loosely by DFT, which in a few left the potential's cell as it was.", "The energies of the metals with a U, and of O₂, F₂ and Cl₂, each have a shift that is fitted to measured formation enthalpies.", "The formation energy is relative to bcc Cs, V's fitted energy, solid I₂ and solid Br₂.", "Our list of phases has no other structure of this formula, so none was compared.", "Its two gaps alone don't show whether spin–orbit coupling has inverted the bands.", "In our tests on five chlorides and bromides, the gap in r²SCAN with a U was up to 1.5 eV too narrow.", "With spin–orbit coupling a gap in r²SCAN+U+rVV10 is usually too narrow, unless the bands are inverted, so it needn't be nearer the real one than the gap without.", "r²SCAN+U+rVV10 can choose the wrong magnetic order, or give one to a crystal that really has none.", "A U can give moments to a compound with one d electron that really has none, as it does the metal SrVO₃, and VO₂, whose ions really pair."], "caution": "Some of these results are doubtful; see the notes after them.", "values": {"formation_energy_eV_per_atom": -1.308, "energy_above_hull_meV_per_atom": 80, "band_gap_eV": 0.29, "gap_is_direct": false, "least_direct_gap_eV": 0.45, "density_g_per_cm3": 4.59, "volume_Å3_per_atom": 35.75, "magnetic_order": "ferromagnetic", "kind_of_order_is_decided_in_this_method": false, "net_moment_μB_per_formula_unit": 1.0, "formation_energy_with_spin_orbit_eV_per_atom": -1.304, "band_gap_with_spin_orbit_eV": 0.1, "dimensions_of_bonding": 3, "is_polar": false, "nearest_neighbours_Å": {"V–Br": 2.48, "V–I": 2.76, "Cs–Br": 3.84}, "neighbours": {"Cs": "8 Br at 3.84 Å and 4 I at 3.89 Å [CsBr₈I₄ cuboctahedron]", "V": "4 Br at 2.48 Å and 2 I at 2.76 Å [VBr₄I₂ octahedron]", "I": "1 V at 2.76 Å and 4 Cs at 3.89 Å", "Br": "1 V at 2.48 Å and 4 Cs at 3.84 Å"}, "lowest_mixture_of_other_formulas": [{"formula": "Cs3V2Br9", "space_group": "P6_3/mmc", "share_of_atoms": 0.518, "formation_energy_eV_per_atom": -1.555, "structure_is_by_analogy": true}, {"formula": "CsI3", "space_group": "Pnma", "share_of_atoms": 0.296, "formation_energy_eV_per_atom": -0.954, "structure_is_from": "the Materials Project"}, {"formula": "CsVBr3", "space_group": "P6_3/mmc", "share_of_atoms": 0.185, "formation_energy_eV_per_atom": -1.617, "structure_is_from": "the Materials Project"}], "energy_above_that_mixture_meV_per_atom": 80}, "structure": {"cell": {"a": 7.772, "c": 10.653}, "sites": [["Cs", "4d", 0, 0.5, 0.25], ["V", "2a", 0, 0, 0], ["I", "4e", 0, 0, 0.2587], ["Br", "8h", 0.2257, 0.2257, 0]], "relaxed_in": "r²SCAN+U+rVV10 (U = 1 eV on V)", "before_relaxation": {"source": "a calculated one from the Alexandria database", "space_group": "I4/mmm", "cell": {"a": 8.048, "c": 11.072}, "sites": [["Cs", "4d", 0, 0.5, 0.25], ["V", "2a", 0, 0, 0], ["I", "4e", 0, 0, 0.2495], ["Br", "8h", 0.2193, 0.2193, 0]]}}, "notes_on_the_results": {"notes": ["The magnetic order is undecided, since the lowest states are too close to rank with confidence. The spins lie 7.7 Å or more apart and hardly couple, so they would be paramagnetic at all but the lowest temperatures.", "The gap depends on the order: in r²SCAN+U+rVV10 and on the same k-points, another state, with opposed spins and no net moment, has a gap that is 0.13 eV wider.", "Occupations of the d shells' natural orbitals, out of 1 for each spin, with U = 1 eV on V: V, majority 0.99, 0.49, 0.47, 0.23, 0.18 and minority 0.37, 0.36, 0.14, 0.13, 0.09.", "The electrons with a U may settle in several states, and this is the lowest that a search found in this cell. The orbitals with a U have less symmetry than the starting structure, and the atoms were free to follow.", "The band gap is indirect, from Γ to the zone-boundary point k = (0, 0, 1). Both edges of the gap belong to the majority spin. The least direct gap within one spin lies at Γ. Here k is in the reciprocal axes of the conventional cell."]}, "run_times": {"relaxation_and_ground_state": ["The learned potential PET-OMat, first guess at the structure, which DFT may not use (9 atoms): 7 s on 4 vCPUs (AMD EPYC).", "r²SCAN+U+rVV10 single point (9 atoms, 3×3×3 k-mesh, spin-polarised): 54 s on 4 vCPUs (Intel Xeon).", "r²SCAN+U+rVV10 search for the lowest filling of the orbitals, 3 runs (9 atoms, 2×2×2 k-mesh, spin-polarised, light settings): 18 s to 3.6 min each on 4 vCPUs (Intel Xeon), summing to 7.5 min.", "r²SCAN+U+rVV10 single point, 16 runs (9 atoms): from 7 s (16 k-points, spin-polarised, light settings) to 24 s (3×3×3 k-mesh, spin-polarised) on 4 vCPUs (Intel Xeon), summing to 3.7 min.", "r²SCAN+U+rVV10 single point, 3 runs (spin-polarised): from 7 s (18 atoms, 24 k-points, light settings) to 14 s (18 atoms, 32 k-points, light settings) on 16 vCPUs, summing to 30 s.", "r²SCAN+U+rVV10 relaxation, 6 runs (spin-polarised): from 11 s (9 atoms, 4×4×4 k-mesh, 2 steps) to 49 s (18 atoms, 64 k-points, 2 steps) on 16 vCPUs (Intel Xeon), summing to 1.9 min.", "r²SCAN+U+rVV10 single point with band energies, 3 runs (9 atoms, 128 k-points, spin-polarised): from 8 s (bands at 16 k-points) to 19 s (bands at 92 k-points) on 16 vCPUs (Intel Xeon), summing to 40 s.", "r²SCAN+U+rVV10 single point with band energies (9 atoms, 48 k-points, bands at 12 k-points, spin-polarised): 31 s on 4 vCPUs (Intel Xeon).", "r²SCAN+U+rVV10+SOC single point with band energies, 2 runs (9 atoms, 48 k-points): 18 s (with a search for the band edges over many further k-points) and 23 s (bands at 12 k-points) on 16 vCPUs (Intel Xeon).", "Together these used 1.9 vCPU-hours."]}}